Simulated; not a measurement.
{"formula": "Mg2MnTaN4", "space_group": "P2/m", "property": "relaxed structure and formation energy", "method": {"name": "r²SCAN", "program": "dft", "known_error": "On magnetic metals in our tests, it missed measured formation enthalpies by 0.08 eV per atom and volumes by 2% on average. Its competing phases and elements may have used one too. Put on one zero, their energies agreed within 0.13 meV per atom in nine of ten, but about one magnetic run in fifty ended in another state."}, "notes": ["A learned potential took the relaxation's first steps, and DFT finished it. No distortion of lower symmetry was looked for, except any that an order of spins or orbitals brings, so the crystal may be unstable against one.", "The values with spin–orbit coupling rest on a further run, with no atom moved and the spins started along c. All the others leave it out.", "The hull is built from a list of measured and predicted phases of these elements, in the same method. Most of those were relaxed by a learned potential and then loosely by DFT, which in a few left the potential's cell as it was.", "In our tests the cohesive energies of 22 transition metals missed by 0.4 eV per atom on average, and a compound carries its elements' errors in proportion.", "The states at the Fermi level are averaged over about 0.1 eV.", "A label such as Mg1 counts that element's sites, in the structure's order.", "Our list of phases has no other structure of this formula, so none was compared.", "r²SCAN can give a metal moments that are too large, or that the real one lacks, and can choose the wrong order."], "caution": "Some of these results are doubtful; see the notes after them.", "structure": {"cell": {"a": 5.205, "b": 3.095, "c": 5.287, "beta": 107.7}, "sites": [["Mg", "1a", 0, 0, 0], ["Mg", "1e", 0.5, 0.5, 0], ["Mn", "1f", 0, 0.5, 0.5], ["Ta", "1g", 0.5, 0, 0.5], ["N", "2m", 0.2537, 0, 0.7401], ["N", "2n", 0.2539, 0.5, 0.273]], "relaxed_in": "r²SCAN", "before_relaxation": {"source": "a calculated one from the Alexandria database", "space_group": "P2/m", "cell": {"a": 5.137, "b": 3.038, "c": 5.385, "beta": 108.99}, "sites": [["Mg", "1a", 0, 0, 0], ["Mg", "1e", 0.5, 0.5, 0], ["Mn", "1f", 0, 0.5, 0.5], ["Ta", "1g", 0.5, 0, 0.5], ["N", "2m", 0.2381, 0, 0.7321], ["N", "2n", 0.2527, 0.5, 0.2629]]}}, "values": {"formation_energy_eV_per_atom": -1.075, "energy_above_hull_meV_per_atom": 64, "cohesive_energy_eV_per_atom": 5.3, "band_gap_eV": 0.0, "states_at_fermi_level_per_eV_per_atom": 0.16, "unenhanced_sommerfeld_coefficient_mJ_per_K2_per_mol_of_atoms": 0.39, "density_g_per_cm3": 6.97, "volume_Å3_per_atom": 10.14, "magnetic_order": "ferromagnetic", "kind_of_order_is_decided_in_this_method": true, "net_moment_μB_per_formula_unit": 3.83, "formation_energy_with_spin_orbit_eV_per_atom": -1.074, "band_gap_with_spin_orbit_eV": 0.0, "states_at_fermi_level_with_spin_orbit_per_eV_per_atom": 0.16, "dimensions_of_bonding": 3, "is_polar": false, "nearest_neighbours_Å": {"Mn–N": 2.04, "Ta–N": 2.06, "Mg–N": 2.18}, "neighbours": {"Mg1": "6 N (2 at 2.18 and 4 at 2.25 Å) [MgN₆ octahedron, angles 87 to 93°]", "Mg2": "6 N at 2.20 Å [MgN₆ octahedron, angles 86 to 94°]", "Mn": "6 N (2 at 2.04 and 4 at 2.17 Å) and 4 Ta at 3.03 Å [MnN₆ octahedron]", "Ta": "6 N (2 at 2.06 and 4 at 2.13 Å), 4 Mn at 3.03 Å, 6 Mg (4 at 3.06 and 2 at 3.09 Å) and 2 Ta at 3.09 Å [TaN₆ octahedron, angles 87 to 93°]", "N1": "1 Ta at 2.06 Å, 2 Mn at 2.17 Å and 3 Mg (1 at 2.18 and 2 at 2.20 Å)", "N2": "1 Mn at 2.04 Å, 2 Ta at 2.13 Å and 3 Mg (1 at 2.20 and 2 at 2.25 Å)"}, "shortest_distances_of_other_pairs_Å": {"Mg–Mg": 3.03, "Mg–Mn": 3.06, "Mn–Mn": 3.09}, "lowest_mixture_of_other_formulas": [{"formula": "Mg2TaN3", "space_group": "C2/m", "share_of_atoms": 0.75, "formation_energy_eV_per_atom": -1.323, "structure_is_by_analogy": true}, {"formula": "MnN", "space_group": "Fm-3m", "share_of_atoms": 0.25, "formation_energy_eV_per_atom": -0.587, "structure_is_from": "the Materials Project"}], "energy_above_that_mixture_meV_per_atom": 64}, "notes_on_the_results": {"notes": ["Through its 6 N, Mg1 shares edges with 6 Mg, 4 Mn and 2 Ta, and corners with 6 Ta. Through its 6 N, Mg2 shares edges with 6 Mg, 2 Mn and 4 Ta, and corners with 6 Mn. Through its 6 N, Mn shares edges with 6 Mg, 2 Mn and 4 Ta, and corners with 6 Mg. Through its 6 N, Ta shares edges with 6 Mg, 4 Mn and 2 Ta, and corners with 6 Mg.", "The formation energy is relative to hcp Mg, antiferromagnetic δ-Mn (lower in r²SCAN than its usual form), bcc Ta and N₂ molecules.", "Its electrons could fill whole bands, but these overlap the next by at least 0.98 eV.", "Without a U, r²SCAN may turn an insulating nitride with moments into a metal: in our tests HSE06 opened a gap of over 0.3 eV in 12 of 40 such metals."]}, "run_times": {"relaxation_and_ground_state": ["The learned potential PET-OMat, first guess at the structure, which DFT may not use (8 atoms): 10 s on 4 vCPUs (AMD EPYC).", "r²SCAN single point (8 atoms, 120 k-points, spin-polarised): 8 s on 4 vCPUs (AMD EPYC).", "r²SCAN single point, 18 runs (spin-polarised): from 9 s (8 atoms, 560 k-points, light settings) to 27 s (32 atoms, 150 k-points, light settings) on 16 vCPUs (AMD EPYC), summing to 4.3 min.", "r²SCAN relaxation, 3 runs (spin-polarised): from 18 s (8 atoms, 480 k-points, 9 steps) to 24 s (16 atoms, 216 k-points, 7 steps) on 16 vCPUs (AMD EPYC), summing to 63 s.", "r²SCAN single point with band energies (8 atoms, 1,024 k-points, bands at 710 k-points, spin-polarised): 26 s on 16 vCPUs (AMD EPYC).", "r²SCAN single point with density of states (8 atoms, 250 k-points, 2,000-point k-mesh for the density of states, spin-polarised): 10 s on 16 vCPUs (AMD EPYC).", "r²SCAN+SOC single point with density of states (8 atoms, 250 k-points, 2,000-point k-mesh for the density of states): 86 s on 16 vCPUs (AMD EPYC).", "Together these used 2.0 vCPU-hours."]}}